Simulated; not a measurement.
{"step": "Ga• + H₂O → Ga–OH + H", "site": "a dangling bond on Ga, backed by two As and one O", "place": "0.5 Å into the In₀.₅Ga₀.₅As from interface 1, the upper cation-terminated (001) face of In₀.₅Ga₀.₅As under Al₂O₃", "stack": "Al₂O₃ on cation-terminated In₀.₅Ga₀.₅As(001)", "series": ["a molecule that passivates one dangling bond and frees an H atom (at H114, a dangling bond on Ga, backed by two As and one O) in a stack of Al₂O₃ on cation-terminated In₀.₅Ga₀.₅As(001), by the molecule", "the step X• + H₂O → X–OH + H (X is the site's own atom), at the dangling bonds in a stack of Al₂O₃ on cation-terminated In₀.₅Ga₀.₅As(001)"], "model": "The clean cell has 262 atoms and is 11.8 × 11.7 Å in the plane. It repeats 19 Å of In₀.₅Ga₀.₅As and 13 Å of amorphous Al₂O₃, with no vacuum. The cell is a periodic stack of 19 Å of In₀.₅Ga₀.₅As(001), at its own r²SCAN lattice in the plane, and 13 Å of amorphous Al₂O₃, of about 3.2 g/cm³. The alloy is ordered, with In and Ga in alternate planes that are normal to the interface. The channel's two faces have 19 In–O, 14 Ga–O and 2 Ga–H bonds. The film has just enough oxygen to close every shell. The learned potentials NEP89 and PET-MAD melted the film and cooled it over about 140 ps, with restraints that kept the faces' chosen bonds, the layers and a small dipole, and kept it from crystallising. It was chosen from several such quenches for a clean gap and a weak field in the channel, in r²SCAN. r²SCAN made and undid 12 defects in it, to let it settle, and relaxed its atoms and its period. A real interface has many local structures, and this is only one model. The disorder of so small a cell leaves a built-in field of about 0.5 V/nm in the film, in HSE06, which shifts its levels with depth.", "method": "Plane-wave PAW DFT in our DFT code, with waves that fade out about a cutoff of 510 eV and end at 561, the one k-point (¼, ¼, ¼) and 0.01 eV of Gaussian smearing. A model of springs sketched routes for this step, with its possible partners and the sides from which they meet. A learned potential followed those, and proposed 4 routes. The meta-GGA r²SCAN took a single point at each one's top, and relaxed the ends of each, with all atoms free in a fixed lattice. It ran a climbing-image nudged elastic band of five inner images on 2 of them, and the one with about the lowest top is given, with a preference for the named bonds and for low ends. The screened hybrid HSE06 then relaxed that route's ends and band again. The values in the double range-separated hybrid HISS and the long-range corrected hybrid LC-ωPBE are single points on HSE06's structures. The values in r²SCAN+rVV10 and the GGA RPBE are single points on r²SCAN's structures. The periodic images of each stage's fitted dipole are removed by this study's own model of layered dielectrics. Every functional's start, top and end were solved with a search for lower electronic states. This is one step at one site of one model, and another mechanism can be lower. The energies have no vibrations, tunnelling or temperature.", "known_errors": "Against 10 measured activation energies of H₂'s reaction with dangling bonds and of the H's loss, with zero-point terms, HSE06 was 0.35 eV off on average (16% of their size). That missed our marks, but beat predicting no change between like cases. The others' mean misses were: HISS 0.36 eV (17%), r²SCAN 0.39 eV (18%). At the Si and Ge of a channel, its barriers counted from H₂ in the gas were on average 0.33 eV too low (21%), and its energies to free an H atom 0.48 eV too high (18%). Some of the measured barriers count from H₂ dissolved in the oxide, which could move that first error by 0.1 eV (6%) either way. Those are all in Si, SiGe, SiC or SiO₂, and no other material's, passivant's or step's energy was checked. In 162 cases drawn at random, a wider search from another seed found a top over 0.1 eV lower in r²SCAN for 11, by up to 1.05 eV (65% of its barrier). In 124 cases, VASP's r²SCAN barrier on the same structures differed by 0.01 eV on average (0.9%). A site alone was relaxed once from the clean stack's structure, with no search for lower forms. ", "notes": ["In HSE06 and r²SCAN the H that is given off ends bonded to As96, and not as a free atom.", "In r²SCAN another route's start, with the reactants placed otherwise, lies 0.15 eV under this one's, so the barrier from there is that much higher.", "In HSE06, HISS, LC-ωPBE, r²SCAN, r²SCAN+rVV10 and RPBE the end has an electron in the stack's own bands, or on atoms further from the site. Its energy then may depend on this thin cell, so no barrier or reaction energy uses it."], "conventions": "The reaction energy is the end's less the start's. Each is this route's own local minimum, with the reactants or the products side by side, and their lowest form can lie well under it. Atoms keep their numbers in the clean stack, but for added ones and the site's own H, which follow those, and z runs across the layers. Each near atom is given in one periodic image, so a bond may cross the cell's edge. An IAO charge is an atom's charge in our DFT code's intrinsic atomic orbitals.", "bonds_in_HSE06": {"broken": ["As96–In99", "O263–H265"], "formed": ["As96–H265", "In99–O137"]}, "agreement_of_the_functionals": {"spread_of_the_barrier": "0.17 eV, or 16% of HSE06's barrier"}, "paths": {"HSE06": {"distance_along_it_angstrom": [0.0, 0.73, 1.47, 2.3, 3.13, 3.88, 4.69], "uncorrected_energy_eV": [0.0, 0.1, 1.07, 0.74, 0.53, 0.55, 0.4], "lengths_angstrom": {"As96–In99": [2.88, 2.91, 3.03, 3.34, 3.52, 3.69, 4.29], "As96–H265": [3.65, 3.27, 2.77, 2.19, 1.66, 1.65, 1.51], "In99–O137": [3.42, 3.36, 3.34, 3.13, 3.0, 2.46, 2.15], "Ga102–O263": [1.98, 2.02, 1.85, 1.81, 1.81, 1.81, 1.82], "O263–H265": [0.98, 0.99, 1.72, 2.56, 3.22, 3.26, 3.37]}}, "r²SCAN": {"distance_along_it_angstrom": [0.0, 0.72, 1.45, 2.23, 3.08, 3.84, 4.62], "uncorrected_energy_eV": [0.0, 0.11, 0.93, 0.69, 0.5, 0.52, 0.35], "lengths_angstrom": {"As96–In99": [2.86, 2.89, 3.02, 3.3, 3.52, 3.68, 4.21], "As96–H265": [3.65, 3.29, 2.79, 2.22, 1.7, 1.63, 1.51], "In99–O137": [3.41, 3.37, 3.34, 3.15, 2.87, 2.37, 2.17], "Ga102–O263": [1.98, 2.02, 1.85, 1.81, 1.82, 1.82, 1.82], "O263–H265": [0.99, 1.0, 1.77, 2.54, 3.17, 3.18, 3.36]}}}, "hydrogen's_vibrations_in_r²SCAN": {"moving_atoms_with_all_others_held": ["H265"], "harmonic_modes_per_cm": {"start": [524, 1091, 3136], "top": ["469i", 488, 1216], "end": [512, 542, 2176]}, "zero_point_energy_to_add_eV": {"barrier": {"H": -0.189, "D": -0.134}, "reverse_barrier": {"H": -0.095, "D": -0.067}, "reaction_energy": {"H": -0.094, "D": -0.067}}}, "electrons_in_HSE06": {"gap of In₀.₅Ga₀.₅As, eV": 0.52, "start": {"iao_charges": {"O263": -0.63, "H264": 0.39, "H265": 0.37, "Ga102": 0.65}, "hirshfeld_spins": {"In99": 0.3, "As96": 0.1, "As89": 0.09, "H265": 0.06}, "localised orbitals over the valence edge of In₀.₅Ga₀.₅As": [{"eV": 0.83, "spin": "up", "filling": 1.0, "largest_shares": {"In99": 0.21, "As96": 0.13, "H265": 0.12, "As89": 0.09}}]}, "top": {"iao_charges": {"O263": -0.73, "H264": 0.37, "H265": 0.04, "Ga102": 0.69}, "hirshfeld_spins": {"As96": 0.3, "H265": 0.18, "O263": 0.11, "In99": 0.11}, "localised orbitals over the valence edge of In₀.₅Ga₀.₅As": [{"eV": 0.71, "spin": "down", "filling": 0.0, "largest_shares": {"As96": 0.25, "H265": 0.18, "O263": 0.07, "In99": 0.06}}]}, "end": {"iao_charges": {"O263": -0.81, "H264": 0.36, "H265": 0.02, "Ga102": 0.68}, "hirshfeld_spins": {"In97": 0.06, "In103": 0.04, "Ga102": 0.04, "As93": 0.03}}}, "ends_in_HSE06": {"start": [{"atom": "O263", "bonds_angstrom": {"H265": 0.979, "H264": 1.004, "Ga102": 1.976}, "bond_angles_degrees": [107.3, 114.8, 117.6]}, {"atom": "H264", "bonds_angstrom": {"O263": 1.004}}, {"atom": "H265", "bonds_angstrom": {"O263": 0.979}}, {"atom": "Ga102", "bonds_angstrom": {"O108": 1.867, "O263": 1.976, "As94": 2.432, "As93": 2.531}, "bond_angles_degrees": [99.7, 100.4, 101.3, 111.7, 114.9, 123.7]}], "end": [{"atom": "O263", "bonds_angstrom": {"H264": 0.96, "Ga102": 1.816}, "bond_angles_degrees": [111.4]}, {"atom": "H264", "bonds_angstrom": {"O263": 0.96}}, {"atom": "H265", "bonds_angstrom": {"As96": 1.506}}, {"atom": "Ga102", "bonds_angstrom": {"O263": 1.816, "O108": 1.919, "As94": 2.453, "As93": 2.535}, "bond_angles_degrees": [96.2, 104.8, 110.2, 111.9, 112.4, 121.1]}]}, "near_atoms_in_HSE06_angstrom": {"start": {"H265": [-0.24, -0.9, 0.41], "O263": [-0.73, -1.65, 0.81], "In99": [1.7, 0.59, -0.22], "H264": [-0.07, -2.16, 1.38], "O111": [2.05, -0.65, 1.64], "As96": [-0.28, 2.17, -1.58], "Ga102": [-1.85, -2.68, -0.45], "O184": [1.3, 1.79, 2.52], "As93": [-2.97, -0.78, -1.69], "Al202": [1.79, 0.25, 3.1], "O105": [2.69, 2.48, 0.03], "Ga88": [-1.58, 0.77, -3.18], "O231": [0.85, -2.76, 2.58], "Al145": [2.48, -2.33, 1.92], "O155": [0.39, -0.35, 4.05], "Al143": [2.22, 3.07, 1.58], "As94": [-0.15, -3.88, -1.72], "Al147": [-0.28, -1.98, 3.81], "Ga104": [-1.87, 3.82, -0.72], "O107": [2.88, -3.19, 0.44], "O182": [-1.99, -2.19, 3.33], "O108": [-2.74, -3.81, 0.74], "O137": [4.73, 0.73, 1.35], "In97": [1.81, -4.95, -0.09], "Al241": [-2.56, -3.82, 2.58], "O256": [-0.99, -4.78, 2.93], "Al188": [0.84, -4.45, 3.46], "O109": [1.06, -5.31, 1.8], "In101": [-4.52, -4.98, 0.12]}, "top, those over 0.1 Å from the start": {"H265": [0.0, 0.0, 0.0], "O263": [-0.84, -1.33, 0.69], "H264": [-0.11, -1.77, 1.16], "Ga102": [-1.79, -2.53, -0.34]}, "end, those over 0.1 Å from the start": {"H265": [0.23, 1.52, -0.71], "O263": [-0.86, -1.33, 0.73], "In99": [2.95, 0.44, 0.07], "H264": [-0.05, -1.72, 1.08], "As96": [-0.42, 2.3, -1.82], "Ga102": [-1.78, -2.52, -0.28], "Ga88": [-1.72, 0.66, -3.25], "As94": [-0.23, -3.86, -1.64], "O137": [4.63, 0.7, 1.38]}}, "other_routes_in_r²SCAN": ["Its top lies 0.05 eV over the given one's.", "Its end relaxed to quite another structure."], "run_times": ["r²SCAN relaxation in our DFT code (262 atoms): 176 s on 16 vCPUs (AMD EPYC).", "r²SCAN single point with a search for lower states in our DFT code, 5 runs (261 to 264 atoms): 114 to 569 s each on 32 vCPUs (AMD EPYC, AMD EPYC 9755, Intel Xeon).", "sketches of the reaction's routes from a model of springs: 3 s on 2 vCPUs (AMD EPYC).", "searches for saddles and their ends with a learned potential, and not DFT (264 atoms): 80 s on one shared H100.", "r²SCAN single point in our DFT code, 4 runs (264 atoms): 134 to 217 s each on 16 vCPUs (AMD EPYC, Intel Xeon).", "r²SCAN relaxation of a reaction's end in our DFT code, 9 runs (261 to 264 atoms): 326 to 1,533 s each on 16 vCPUs (AMD EPYC, Intel Xeon, Intel Xeon 6975P-C, Intel Xeon Platinum 8488C).", "r²SCAN elastic band in our DFT code, 2 runs (264 atoms): 3,966 to 4,486 s each on 32 vCPUs (AMD EPYC 9755, Intel Xeon).", "HSE06 relaxation in our DFT code (262 atoms): 330 s on 32 vCPUs (AMD EPYC).", "HSE06 single point with a search for lower states in our DFT code, 2 runs (261 to 262 atoms): 55 to 96 s each on one H200.", "HSE06 relaxation of a reaction's end in our DFT code, 2 runs (264 atoms): 623 to 1,632 s each on 32 vCPUs (AMD EPYC).", "HSE06 elastic band in our DFT code (264 atoms): 10,925 s on 60 vCPUs (AMD EPYC).", "HSE06 single point with a search for lower states in our DFT code, 3 runs (264 atoms): 61 to 76 s each on one H100.", "HSE06 relaxation of a reaction's end in our DFT code (261 atoms): 32 s on one H200.", "HISS single point with a search for lower states in our DFT code, 4 runs (262 to 264 atoms): 72 to 91 s each on one H100.", "HISS single point with a search for lower states in our DFT code (261 atoms): 82 s on one H200.", "RPBE single point with a search for lower states in our DFT code, 5 runs (261 to 264 atoms): 92 to 389 s each on 32 vCPUs (AMD EPYC, AMD EPYC 9755, Intel Xeon).", "r²SCAN+rVV10 single point with a search for lower states in our DFT code, 5 runs (261 to 264 atoms): 99 to 1,253 s each on 32 vCPUs (AMD EPYC, Intel Xeon).", "LC-ωPBE single point with a search for lower states in our DFT code, 3 runs (264 atoms): 180 to 201 s each on one H100.", "LC-ωPBE single point with a search for lower states in our DFT code, 2 runs (261 to 262 atoms): 111 to 182 s each on one H200.", "r²SCAN displacements of hydrogen in our DFT code, 3 runs (264 atoms): 817 to 971 s each on 16 vCPUs (AMD EPYC, Intel Xeon)."]}